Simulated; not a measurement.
{"formula": "Sc2MgHfP4", "space_group": "P2/m", "property": "plasma frequency and Fermi velocity", "method": {"name": "r²SCAN", "program": "The DFT code and BoltzTraP2 26.3.1", "known_error": "In our tests on 28 metals, its plasma frequencies missed the measured ones by 13% in the median and were mostly too high, most of all in the magnets Fe and FeSn, at 1.7 and 2.6 times the measured."}, "notes": ["BoltzTraP2 interpolated the bands from 2857 irreducible k-points. The sums over the Fermi surface are at 300 K, without spin–orbit coupling. The plasma frequency is Drude's, unscreened. All electrons are taken to have one mean free path λ, which isn't calculated. Correlations that make electrons heavier are left out."], "values": {"plasma_frequency_eV": 2.25, "rms_fermi_velocity_1e5_m_per_s": 5.66, "resistivity_times_mean_free_path_1e-16_ohm_m2": 56.9, "lowest_plasma_frequency_eV": 2.19, "highest_plasma_frequency_eV": 2.32, "resistivity_times_mean_free_path_along_best_axis_1e-16_ohm_m2": 53.7, "resistivity_times_mean_free_path_along_worst_axis_1e-16_ohm_m2": 59.8}, "structure": {"cell": {"a": 6.491, "b": 3.748, "c": 6.517, "beta": 109.49}, "sites": [["Sc", "1a", 0, 0, 0], ["Sc", "1f", 0, 0.5, 0.5], ["Mg", "1e", 0.5, 0.5, 0], ["Hf", "1g", 0.5, 0, 0.5], ["P", "2m", 0.2513, 0, 0.7464], ["P", "2n", 0.2517, 0.5, 0.2543]], "relaxed_in": "r²SCAN", "starting_structure": "a calculated one from the Alexandria database"}, "ground_state": {"method": "r²SCAN", "program": "dft", "energy_above_hull_meV_per_atom": 44, "magnetic_order": "none"}, "notes_on_the_results": {"notes": ["The plasma frequency is 2.32 eV at 6° from a, 2.25 along b and 2.19 at 6° from the normal to the ab plane, with a root mean square of 2.25. On their own k-mesh, these sums have 0.11 states per eV and atom at the Fermi level.", "The resistivity times λ is 53.7 × 10⁻¹⁶ Ω m² at 7° from a, 57.5 along b and 59.8 at 7° from the normal to the ab plane, with a harmonic mean of 56.9."]}, "run_times": {"this_property": ["r²SCAN single point with band energies, 8 runs (8 atoms, 288 k-points): from 9 s (bands at 144 k-points) to 27 s (bands at 1,428 k-points) on 16 vCPUs (AMD EPYC), summing to 2.2 min.", "BoltzTraP2, band interpolation and Boltzmann transport, 4 runs (8 atoms, 5 bands): from 4 s (144 irreducible k-points) to 35 s (2,857 irreducible k-points) on 4 vCPUs (Intel Xeon), summing to 49 s.", "Together these used 39 vCPU-minutes."]}}